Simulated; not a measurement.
{"formula": "NbCo2Zn", "space_group": "Fm-3m", "property": "orbital make-up of the electronic states", "method": {"name": "r²SCAN, with Löwdin's projections of the states", "program": "our DFT code", "known_error": "In our tests on 61 crystals, our DFT code and VASP agreed within 0.05 eV on a centre and 1 point on a share nine times in ten, but another choice of orbitals often changes a share by 10 to 60% of itself, and typically moves a centre by 0.1 eV, or by 0.3 for an early metal's d and 0.7 for a metal's p."}, "notes": ["Our DFT code projects the states on free atoms' orbitals, made orthogonal by Löwdin's method, and our own script averages over energy, so counts and shares are approximate.", "A shell's centre is the mean energy of the middle 80% of its filled states, over all its element's atoms, and its marks are the means around their 10% and 90% points. Its count includes its share of the bonds, so a formally empty shell has one too.", "In our tests against measurement (in arXiv:1505.05245 and arXiv:2007.11150), r²SCAN put the d states of Zn and Cd 1.6 to 3.2 eV too high.", "Energies are from the Fermi level, and states are counted down to −12 eV, or −17 for Nb 4d and Zn 3d. A shell may have gaps between its marks, so its centre is a mean and needn't be a level. Weight in a distant band can pull a mark far out, and the centre too.", "Densities of states are of both spins, and are converged to about 5%, except beside narrow peaks and in dips. Those at the Fermi level are averaged over about 0.1 eV, so beside a steep edge they take in its tail.", "The rest of the states lies in shells that aren't named, such as most elements' outer s, or in no orbital, as between the atoms. Most metals' empty p shells aren't projected on, so their neighbours' counts and shares take in part of that weight.", "The remaining notes are on the crystal's structure and ground state.", "r²SCAN can give a metal moments that are too large, or that the real one lacks, and can choose the wrong order."], "caution": "The crystal's structure or ground state is in some doubt; see the notes after the results.", "structure": {"cell": {"a": 5.924}, "sites": [["Nb", "4a", 0, 0, 0], ["Co", "8c", 0.25, 0.25, 0.25], ["Zn", "4b", 0.5, 0.5, 0.5]], "relaxed_in": "r²SCAN", "starting_structure": "a calculated one from the Open Quantum Materials Database"}, "values": {"filled_shells": {"Nb 4d": {"electrons_per_atom": 4.6, "centre_eV": -3.01, "lower_mark_eV": -5.7, "upper_mark_eV": -1.2}, "Co 3d": {"electrons_per_atom": 7.8, "centre_eV": -2.52, "lower_mark_eV": -4.2, "upper_mark_eV": -1.3}, "Zn 3d": {"electrons_per_atom": 9.9, "centre_eV": -7.38, "lower_mark_eV": -7.5, "upper_mark_eV": -6.9}}, "states_at_the_fermi_level_per_eV_per_atom": 0.3, "mean_states_per_eV_per_atom_in_ranges_from_the_fermi_level": {"−1.5 to 0 eV": 0.65, "−0.3 to 0 eV": 0.28, "0 to 0.3 eV": 0.4, "0 to 1.5 eV": 0.7}, "shares_at_the_fermi_level_percent": {"Co 3d": 48, "Nb 4d": 31, "Zn 3d": 1, "the rest": 20}, "states_at_the_fermi_level_per_eV_per_atom_of_its_element": {"Nb 4d": 0.37, "Co 3d": 0.29, "Zn 3d": 0.011}}, "ground_state": {"method": "r²SCAN", "program": "our DFT code", "energy_above_hull_meV_per_atom": 0, "magnetic_order": "antiferromagnetic"}, "notes_on_the_results": {"notes": ["Within 1.5 eV of the Fermi level the density of states, per eV and atom and averaged over about 0.1 eV, is highest (2.20) at the lower end of that range. Within 1.5 eV of the Fermi level it is lowest (0.27) at −0.25 eV.", "The remaining notes are on the crystal's structure and ground state.", "In its magnetic order, a distortion strains the crystal by up to 2.6%, which is averaged out in the structure that is given."]}, "run_times": {"this_property": ["Our DFT code, r²SCAN single point with density of states (8 atoms, 486 k-points, 3,072-point k-mesh for the density of states, spin-polarised): 33 s on 16 vCPUs (AMD EPYC)."]}}